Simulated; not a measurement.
{"formula": "Sr6Y2Ga4O15", "space_group": "C2", "property": "point defect", "of": {"defect": "Si on Ga's site", "site": ["Ga", "4c", 0.0124, 0.51, 0.2348]}, "method": {"name": "HSE06 supercell at one k-point, with the atoms held where r²SCAN left them after a search in PBEsol, and corrected for its size", "program": "VASP 6.6.1, with our DFT code for the band gap and the permittivities, and pydefect 0.10.1 for the correction"}, "notes": ["Only the nearest neighbours are listed, so longer bonds may be left out.", "The remaining notes are on the crystal's structure and ground state.", "The gap in r²SCAN is typically 20 to 30% too narrow, by our tests."], "caution": "Some of these results are doubtful; see the notes after them.", "values": {"host_band_gap_eV": 5.23, "stable_charges": null, "transition_levels": [{"charges": "+1/-1", "above_valence_band_eV": null, "below_conduction_band_eV": null}]}, "structure": {"cell": {"a": 17.705, "b": 5.808, "c": 7.825, "beta": 90.61}, "sites": [["Sr", "2a", 0, 0, 0], ["Sr", "2b", 0, 0.9406, 0.5], ["Sr", "4c", 0.1581, 0.5839, 0.97], ["Sr", "4c", 0.1764, 0.562, 0.503], ["Y", "4c", 0.1569, 0.0553, 0.2458], ["Ga", "4c", 0.0124, 0.51, 0.2348], ["Ga", "4c", 0.1898, 0.0695, 0.7585], ["O", "2a", 0, 0.5402, 0], ["O", "4c", 0.0404, 0.2116, 0.2696], ["O", "4c", 0.0738, 0.6372, 0.6862], ["O", "4c", 0.0919, 0.718, 0.2659], ["O", "4c", 0.1356, 0.0378, 0.9558], ["O", "4c", 0.1631, 0.0563, 0.5302], ["O", "4c", 0.2331, 0.3515, 0.2222], ["O", "4c", 0.2378, 0.3517, 0.7705]], "relaxed_in": "r²SCAN", "starting_structure": "a guess, made by putting other elements into another crystal's structure, and relaxing or resizing it with learned potentials"}, "ground_state": {"method": "r²SCAN", "program": "our DFT code", "energy_above_hull_meV_per_atom": 0, "magnetic_order": "none"}, "notes_on_the_results": {"notes": ["Charges from +1 to −1 were calculated, in a supercell of 81 atoms whose images lie 9.7 Å apart. There, at one mean-value k-point, away from Γ, VASP relaxed 13 defect structures with PBEsol, and then, with r²SCAN, the best at each charge that the defect held. A relaxation stops, often at its first step in the second functional, once it is predicted to gain under 4 meV more in the first or 8 meV in the second, and that gain is counted. One that runs out of steps may have up to 50 meV left. The size correction (after Kumagai and Oba) uses a static permittivity of 14 to 26 by axis. Of two sites it is on the one that is lowest at a charge of +1, by 0.35 eV in PBEsol. Its other charges were started only there, and on another site its levels may differ.", "VASP then ran HSE06 on three of the defect's structures and on the perfect cell, with the atoms held. Those are the states that were stable in r²SCAN or might become so, and the hybrid hasn't tested any other charge. The valence-band top is the perfect cell's highest level, moved by r²SCAN's step from its k-point to the true top, and the gap of 5.2 eV is HSE06's by our DFT code.", "The study in r²SCAN has these doubts. At a charge of −1, but for the move of the conduction-band bottom to HSE06's, electrons are bound hardly more deeply than in the perfect crystal, if at all, and may lie on the host. So that charge isn't counted. Whether a charge more negative than +1 is stable isn't known, since that turns on an energy that this method can't give. The hybrid ran only on its structures, so a level beside a charge of −1 isn't settled here either.", "As the Fermi level rises through the gap, the defect's charge seems to go from +1 to −1. (+1/−1) isn't settled, and came out 4.50 eV above the valence-band top and 0.73 eV below the conduction-band bottom. It takes more than one electron at once (negative U), and there the charge 0 lies 0.72 eV higher by a hydrogen-like estimate.", "Counting from the valence-band top, the study from r²SCAN's energies, in the same gap, has (+1/−1) at 4.40 eV. Not all of that study's levels are settled.", "At a charge of +1, it has 4 O at 1.61 to 1.66 Å, where Ga had 4 O at 1.81 to 1.87 Å. At a charge of −1, it has 4 O at 1.63 to 1.66 Å, where Ga had 4 O at 1.81 to 1.87 Å, and one O atom has moved 1.3 Å off its site.", "HSE06 often makes so wide a gap too narrow, by a few tenths of an eV or, in the widest, by over 2 eV, so levels may lie further from one edge or both than is given, and one just inside the true gap may be missed."], "on_the_method": {"known_error": "Twenty donors' levels were 0.13 eV from measured ones on average, but the eight deeper than 0.1 eV were 0.3 off and the worst 1.2."}}, "run_times": {"this_property": ["Our DFT code, r²SCAN single point (27 atoms, 24 k-points): 29 s on 4 vCPUs (AMD EPYC).", "Our DFT code, HSE06 single point with band energies (27 atoms, 15 k-points, bands at 2 k-points): 1.8 min on 16 vCPUs (AMD EPYC).", "Our DFT code, r²SCAN single point with band energies (27 atoms, 50 k-points, bands at 4 k-points): 13 s on 16 vCPUs (AMD EPYC).", "Our DFT code, r²SCAN DFPT Γ-point phonons, permittivity and Born charges with their ground state (27 atoms, 24 k-points, further k-points of its own for the field's response): 2.1 min on 16 vCPUs (AMD EPYC).", "pydefect, finite-size charge corrections, 14 runs: 2 to 3 s each on 4 vCPUs, summing to 37 s.", "Its runs, timed or not, include those on the perfect crystal, and the semilocal search for the defect's structures."]}}